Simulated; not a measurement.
{"formula": "Ce2Co7B3", "space_group": "P6/mmm", "property": "electric field gradients and quadrupole couplings", "method": {"name": "r²SCAN", "program": "dft", "known_error": "In our tests on 74 crystals, none a known magnet or with a U, 83 quadrupole couplings lay typically 10% from the measured ones, but small ones can be far off, and in four salts with nearly degenerate d orbitals Fe's Mössbauer splittings were mostly 1.6 to 3 times too large."}, "notes": ["The gradients are for atoms at rest. Vzz is the tensor's principal value of largest size. A coupling is the size of eQVzz/h, for the isotope's tabulated quadrupole moment Q (Stone, IAEA, INDC(NDS)-0833, 2021). A site's number counts its element's sites in the structure's order.", "Spin–orbit coupling is left out, which can move the gradients at and beside Ce. In our tests it moved some heavy elements' by next to nothing, and Bi's in Bi₂Se₃ by over half.", "The gradients are those of the magnetic state, whose order, uneven filling of the orbitals or slight distortion can give a site a gradient or an asymmetry that the structure's symmetry forbids. Where it makes a site's atoms differ, the largest is given. An NQR line leaves out the hyperfine field of that order, which would split it.", "The remaining notes are on the crystal's structure and ground state.", "r²SCAN leaves the 4f electron of trivalent Ce at the Fermi level, which can make an insulator a metal. A partly filled 4f shell has several states in r²SCAN, and a calculation can end in one that is up to 0.1 eV per atom above the lowest. r²SCAN puts the magnetic metals Cr, Fe and Co too low in energy beside many of their compounds, so one that has been made can seem unstable, most of all where that element is among its competing phases.", "r²SCAN can give a metal moments that are too large, or that the real one lacks, and can choose the wrong order."], "caution": "Some of these results are doubtful; see the notes after them.", "values": {"sites": {"Ce1": {"Vzz_1e21_V_per_m2": null}, "Ce2": {"Vzz_1e21_V_per_m2": null}, "Ce3": {"Vzz_1e21_V_per_m2": null}, "Co1": {"Vzz_1e21_V_per_m2": -1.79, "asymmetry": 0.0, "isotope": "59Co", "quadrupole_coupling_size_MHz": 18.2, "highest_NQR_line_MHz": 3.9}, "Co2": {"Vzz_1e21_V_per_m2": -2.74, "asymmetry": 0.41, "isotope": "59Co", "quadrupole_coupling_size_MHz": 27.8, "highest_NQR_line_MHz": 5.86}, "Co3": {"Vzz_1e21_V_per_m2": 0.74, "asymmetry": 0.49, "isotope": "59Co", "quadrupole_coupling_size_MHz": 7.5, "highest_NQR_line_MHz": 1.57}, "B1": {"Vzz_1e21_V_per_m2": -0.03}, "B2": {"Vzz_1e21_V_per_m2": -0.21, "asymmetry": 0.0, "Vzz_axis": "along c", "isotope": "11B", "quadrupole_coupling_size_MHz": 0.206, "highest_NQR_line_MHz": 0.103}}}, "structure": {"cell": {"a": 5.088, "c": 12.478}, "sites": [["Ce", "1a", 0, 0, 0], ["Ce", "1b", 0, 0, 0.5], ["Ce", "2e", 0, 0, 0.2607], ["Co", "2c", "1/3", "2/3", 0], ["Co", "6i", 0.5, 0, 0.1564], ["Co", "6i", 0.5, 0, 0.3851], ["B", "2d", "1/3", "2/3", 0.5], ["B", "4h", "1/3", "2/3", 0.2696]], "relaxed_in": "r²SCAN", "starting_structure": "a measured one from the Crystallography Open Database"}, "ground_state": {"method": "r²SCAN", "program": "dft", "energy_above_hull_meV_per_atom": 12, "magnetic_order": "ferrimagnetic"}, "notes_on_the_results": {"notes": ["In 10²¹ V/m², Vzz comes out as +21.6 (asymmetry 0.00) at Ce1, +41.9 (asymmetry 0.00) at Ce2 and +37.3 (asymmetry 0.00) at Ce3. That isn't given as a value, since the f shell may be partly filled, and this calculation can't be relied on for which of its orbitals are filled.", "By Löwdin's projections, B1's p orbital along the axis of Vzz holds 0.90 electrons, and the two across it 0.91 each on average; B2's p orbital along the axis of Vzz holds 0.96 electrons, and the two across it 0.90 each on average. These counts move charge from anions to cations, so they compare only between sites with like neighbours, and to about 0.03 electron. In our tests an imbalance of under 0.2 electron followed the gradient poorly.", "At Co1, Co2 and Co3, a coarser mesh of k-points may change the gradient by up to a quarter, or by 0.04 × 10²¹ V/m² where it is small.", "At B1 the asymmetry comes out as 0.00, with Vzz along c, and 11B's coupling and highest NQR line as 0.027 and 0.013 MHz. Only Vzz is given as a value, and it shows only that the gradient is near zero, since in a metal so small a one may be mostly the k-mesh's noise."]}, "run_times": {"this_property": ["r²SCAN single point with electric field gradients, 2 runs (24 atoms, spin-polarised): 84 s (400 k-points) and 1.8 min (845 k-points) on 16 vCPUs (AMD EPYC).", "r²SCAN single point (24 atoms, 400 k-points, spin-polarised): 87 s on 16 vCPUs (AMD EPYC).", "Together these used 74 vCPU-minutes."]}}